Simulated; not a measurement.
{"formula": "ZnSnBi2", "space_group": "I-42d", "property": "relaxed structure and formation energy", "method": {"name": "r²SCAN+rVV10", "program": "our DFT code", "known_error": "On compounds with a large volume per atom in our tests, it missed measured formation enthalpies by 0.06 eV per atom and volumes by 1.7% on average. Its competing phases and elements may have used one too. Put on one zero, their energies agreed within 0.13 meV per atom in nine of ten, but about one magnetic run in fifty ended in another state."}, "notes": ["A learned potential took the relaxation's first steps, and DFT finished it. No distortion of lower symmetry was looked for, except any that an order of spins or orbitals brings, so the crystal may be unstable against one.", "The hull is built from a list of measured and predicted phases of these elements, in the same method. Most of those were relaxed by a learned potential and then loosely by DFT, which in a few left the potential's cell as it was.", "Without spin–orbit coupling, which lowers free atoms of Tl, Pb, Bi and Po, the cohesive energy is too high.", "The formation energy is relative to hcp Zn, grey Sn and rhombohedral Bi.", "Our list of phases has no other structure of this formula, so none was compared."], "caution": "Some of these results are doubtful; see the notes after them.", "structure": {"cell": {"a": 6.465, "c": 13.042}, "sites": [["Zn", "4a", 0, 0, 0], ["Sn", "4b", 0, 0, 0.5], ["Bi", "8d", 0.2218, 0.25, 0.125]], "relaxed_in": "r²SCAN+rVV10", "before_relaxation": {"source": "a calculated one from the Alexandria database", "space_group": "I-42d", "cell": {"a": 6.592, "c": 13.31}, "sites": [["Zn", "4a", 0, 0, 0], ["Sn", "4b", 0, 0, 0.5], ["Bi", "8d", 0.223, 0.25, 0.125]]}}, "values": {"formation_energy_eV_per_atom": 0.076, "energy_above_hull_meV_per_atom": 76, "cohesive_energy_eV_per_atom": 2.48, "band_gap_eV": 0.0, "states_at_fermi_level_per_eV_per_atom": 0.05, "unenhanced_sommerfeld_coefficient_mJ_per_K2_per_mol_of_atoms": 0.12, "density_g_per_cm3": 7.34, "volume_Å3_per_atom": 34.07, "magnetic_order": "none", "formation_energy_with_spin_orbit_eV_per_atom": 0.087, "band_gap_with_spin_orbit_eV": 0.0, "states_at_fermi_level_with_spin_orbit_per_eV_per_atom": null, "dimensions_of_bonding": 3, "is_polar": false, "nearest_neighbours_Å": {"Zn–Bi": 2.71, "Sn–Bi": 2.92}, "neighbours": {"Zn": "4 Bi at 2.71 Å [tetrahedron]", "Sn": "4 Bi at 2.92 Å [tetrahedron]", "Bi": "2 Zn at 2.71 Å and 2 Sn at 2.92 Å"}, "lowest_mixture_of_other_formulas": [{"formula": "Bi", "share_of_atoms": 0.5}, {"formula": "Sn", "share_of_atoms": 0.25}, {"formula": "Zn", "share_of_atoms": 0.25}], "energy_above_that_mixture_meV_per_atom": 76}, "notes_on_the_results": {"notes": ["The values with spin–orbit coupling rest on a further run, with no atom moved. All the others leave it out. In our tests on six compounds, our DFT code and VASP differed by 0.01 eV per atom on average in the coupling's effect on the formation energy. Its states at the Fermi level have no value with spin–orbit coupling, since the further runs, on their own k-points, don't agree well enough with the ground state.", "The states at the Fermi level are averaged over about 0.1 eV. Its bands overlap so little that this average may be what gives it most of them, so they and the Sommerfeld coefficient are only rough.", "The relaxed crystal is itself among the listed phases, one built by analogy with a form of ZnSnSb₂.", "No moments survive from a start with parallel spins.", "It has no gap, as the valence and conduction bands overlap, by at least 0.10 eV.", "With spin–orbit coupling it has no gap, as the valence and conduction bands overlap by at least 0.63 eV. Without it there is none, as they overlap by at least 0.10 eV. The two overlaps come from different k-points, so a change in them needn't all be the coupling's.", "Its bands, in r²SCAN+rVV10, touch or overlap only slightly, and that functional can close a real gap."]}, "run_times": {"relaxation_and_ground_state": ["The learned potential PET-MAD, first guess at the structure, which DFT may not use (8 atoms): 12 s on 4 vCPUs (AMD EPYC).", "Our DFT code, r²SCAN+rVV10 single point, 4 runs (8 atoms): from 11 s (147 k-points, light settings) to 36 s (392 k-points) on 4 vCPUs (AMD EPYC), summing to 81 s.", "Our DFT code, r²SCAN+rVV10 relaxation (8 atoms, 147 k-points, 6 steps): 11 s on 16 vCPUs (AMD EPYC).", "Our DFT code, r²SCAN+rVV10 single point with band energies, 2 runs (8 atoms, 200 k-points): 14 s (bands at 91 k-points) and 24 s (bands at 279 k-points) on 16 vCPUs (AMD EPYC).", "Our DFT code, r²SCAN+rVV10 single point with band energies, 2 runs (8 atoms, 200 k-points): 19 s (bands at 5 k-points) and 20 s (bands at 8 k-points) on 4 vCPUs (AMD EPYC).", "Our DFT code, r²SCAN+rVV10 single point with density of states (8 atoms, 75 k-points, 600-point k-mesh for the density of states): 53 s on 4 vCPUs (AMD EPYC).", "Our DFT code, r²SCAN+rVV10+SOC single point with density of states (8 atoms, 75 k-points, 600-point k-mesh for the density of states): 29 s on 16 vCPUs (AMD EPYC).", "Our DFT code, r²SCAN+rVV10+SOC single point with band energies (8 atoms, 75 k-points, bands at 9 k-points): 15 s on 16 vCPUs (AMD EPYC).", "Together these used 37 vCPU-minutes."]}}